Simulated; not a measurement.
{"formula": "Sr8ON4", "space_group": "F-43m", "property": "electric field gradients and quadrupole couplings", "method": {"name": "r²SCAN+rVV10", "program": "dft", "known_error": "In our tests on 74 crystals, 83 quadrupole couplings of various elements lay typically 10% from the measured ones, and within 25% four times in five, though small ones can be far off."}, "notes": ["The gradients are for atoms at rest. Vzz is the tensor's principal value of largest size. A coupling is the size of eQVzz/h, for the isotope's tabulated quadrupole moment Q (Stone, IAEA, INDC(NDS)-0833, 2021). A site's number counts its element's sites in the structure's order."], "caution": "The crystal's structure or ground state is in some doubt; see the notes after the results.", "structure": {"cell": {"a": 10.899}, "sites": [["Sr", "16e", 0.1337, 0.1337, 0.1337], ["Sr", "16e", 0.6107, 0.6107, 0.6107], ["O", "4a", 0, 0, 0], ["N", "16e", 0.377, 0.377, 0.377]], "relaxed_in": "r²SCAN+rVV10", "starting_structure": "a calculated one from the Alexandria database"}, "values": {"sites": {"Sr1": {"Vzz_1e21_V_per_m2": -6.2, "asymmetry": 0.0, "isotope": "87Sr", "quadrupole_coupling_size_MHz": 45.7, "highest_NQR_line_MHz": 7.62}, "Sr2": {"Vzz_1e21_V_per_m2": -1.78, "asymmetry": 0.0, "isotope": "87Sr", "quadrupole_coupling_size_MHz": 13.1, "highest_NQR_line_MHz": 2.19}, "O": {"Vzz_1e21_V_per_m2": 0.0}, "N": {"Vzz_1e21_V_per_m2": -1.17, "asymmetry": 0.0, "Vzz_axis": "along ⟨111⟩", "isotope": "14N", "quadrupole_coupling_size_MHz": 0.579, "highest_NQR_line_MHz": 0.434}}}, "ground_state": {"method": "r²SCAN+rVV10", "program": "dft", "energy_above_hull_meV_per_atom": 62, "magnetic_order": "none"}, "notes_on_the_results": {"notes": ["Among the atoms of N, Vzz lies along 4 different directions.", "By Löwdin's projections, N's p orbital along the axis of Vzz holds 1.42 electrons, and the two across it 1.39 each on average. These counts move charge from anions to cations, so they compare only between sites with like neighbours, and to about 0.03 electron. In our tests an imbalance of under 0.2 electron followed the gradient poorly.", "The remaining notes are on the crystal's structure and ground state.", "At its size, the gap in r²SCAN+rVV10 is typically 20 to 40% too narrow, by our tests, and can be under half the real one."]}, "run_times": {"this_property": ["r²SCAN+rVV10 single point with electric field gradients (13 atoms, 5×5×5 k-mesh): 15 s on 4 vCPUs (AMD EPYC).", "r²SCAN+rVV10 single point (13 atoms, 5×5×5 k-mesh): 22 s on 4 vCPUs (AMD EPYC).", "Together these used 2.5 vCPU-minutes."]}}